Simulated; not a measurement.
{"formula": "Zr2RhSi", "space_group": "Pmc2_1", "property": "optical response and colour of a metal", "method": {"name": "r²SCAN", "program": "dft", "known_error": "In our tests on 21 metals, its reflectance near 633 nm missed the measured one by 4 percentage points in the median, but by 19 to 28 in copper, TiN and AuAl₂, and in an earlier test by 38 in VN."}, "notes": ["The spectrum is that of independent particles, without local fields or spin–orbit coupling. The free electrons' damping isn't calculated, but taken as 0.1 eV. The transitions between bands are smeared by 0.1 eV, and their lifetimes, which would smooth peaks and dips, are left out.", "A reflectance is a flat surface's at normal incidence, and the colour is that of its mirror reflection in daylight. They and ε are means over polarisations. The film is free-standing and has that mean ε, and the sunlight is AM1.5G. The sphere is far smaller than the wavelength, and a value for a range is a mean over photon energy.", "The lowest plasmon is taken as the first energy at which ε₁ rises through zero with an ε₂ under 2, or under 5 if that zero is sharp. The strongest peak of energy loss can lie far higher. Over 8 eV ε₁ often grazes zero, so the plasmon can be many eV wide, and another zero could have counted. Its energy hasn't been tested against measurement."], "structure": {"cell": {"a": 3.938, "b": 5.427, "c": 6.86}, "sites": [["Zr", "2a", 0, 0.1209, 0], ["Zr", "2b", 0.5, 0.3833, 0.3515], ["Rh", "2a", 0, 0.391, 0.6278], ["Si", "2b", 0.5, 0.1097, 0.7177]], "relaxed_in": "r²SCAN", "starting_structure": "a calculated one from the Open Quantum Materials Database"}, "values": {"unscreened_plasma_energy_of_free_electrons_eV": 2.76, "least_unscreened_plasma_energy_over_polarisations_eV": 1.96, "polarisation_of_plasmon_and_onset": "along a", "lowest_plasmon_eV": 16.71, "interband_onset_eV": null, "reflectance_percent": {"450 nm": 52, "550 nm": 57, "633 nm": 58, "650 nm": 58}, "permittivity_at_633_nm": {"ε1": -0.77, "ε2": 27}, "interband_ε2": {"0.5 eV": 74, "0.75 eV": 44, "1 eV": 40, "1.25 eV": 40, "1.5 eV": 34, "2 eV": 26, "3 eV": 15, "5 eV": 9.8}, "plasmonic_quality_−ε1/ε2_at_633_nm": 0.03, "colour_CIELAB": {"L*": 80, "a*": 0, "b*": 4, "C*": 4}, "sunlight_absorbed_by_an_opaque_piece_percent": 41, "daylight_through_a_10_nm_film_percent": 20, "width_of_hyperbolic_range_eV": 0.0, "absorption_of_a_small_sphere_in_water_um2_per_um3": {"400 to 700 nm": 14, "700 to 1350 nm": 4.0}, "mean_interband_ε2_from_800_to_2500_nm": 43}, "ground_state": {"method": "r²SCAN", "program": "dft", "energy_above_hull_meV_per_atom": 82, "magnetic_order": "none"}, "notes_on_the_results": {"notes": ["The free electrons' plasma energy is 2.76 eV (3.4 along a, 2.0 along b and 2.8 along c). The plasmon is given for light polarised along a, where the crystal conducts best. That polarisation's ε₁ first rises through zero at 0.90 eV, but with an ε₂ of 43 that is too damped to count as a plasmon. The lowest zero that is sharp, or has little loss, is the plasmon at 16.71 eV.", "For light polarised along a, the ε₂ of the transitions between bands is already over 1 at 0.3 eV, the lowest energy that is looked at, so no onset is given. A clear window, in which it stays under 1 just above the plasmon, is looked for only where the plasmon lies under 5 eV.", "At 633 nm, by axis, ε is −2.0 + 23i along a, 1.8 + 24i along b and −2.1 + 33i along c. Depending on the polarisation, it reflects 58% along a, 55% along b and 62% along c, a contrast of 7 points.", "The absorption of a small sphere of it in water has no strong, clear peak between 0.5 and 5 eV, but rises to 53 μm² per μm³ by 5 eV. The sphere's plasmon needs ε₁ near −3.5 and a small ε₂.", "From 1.30 eV to 2.06 eV, ε₁ is negative for one polarisation and positive for another, and that is the widest of several such stretches. But to count as hyperbolic it has to be larger in size than ε₂ in both, and no such range is 0.05 eV wide. Within that stretch it comes nearest at 1.44 eV, where ε is −5.3 + 35i along a, 4.2 + 35i along b and 5.8 + 38i along c."]}, "run_times": {"this_property": ["r²SCAN single point with independent-particle optics (8 atoms, 420 k-points, 210-point k-mesh for the optics, 121 bands, k·p interpolation between the k-points): 1.7 min on 4 vCPUs (Intel Xeon)."]}}